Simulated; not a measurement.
{"formula": "Ba2PdCuSn4", "space_group": "Amm2", "property": "electric field gradients and quadrupole couplings", "method": {"name": "r²SCAN", "program": "our DFT code", "known_error": "In our tests on 74 crystals, 83 quadrupole couplings of various elements lay typically 10% from the measured ones, and within 25% four times in five, though small ones can be far off."}, "notes": ["The gradients are for atoms at rest. Vzz is the tensor's principal value of largest size. A coupling is the size of eQVzz/h, for the isotope's tabulated quadrupole moment Q (Stone, IAEA, INDC(NDS)-0833, 2021). A site's number counts its element's sites in the structure's order.", "Spin–orbit coupling is left out, which can move the gradients at and beside Sn. In our tests it moved some heavy elements' by next to nothing, and Bi's in Bi₂Se₃ by over half.", "The gradient at Pd is what is left of large parts that cancel. In our repeats of gradients over 0.3 × 10²¹ V/m² that passed our other checks, our DFT code's and VASP's sizes differed by over a quarter at 3 of 36 sites of Pd and 12 of 55 of Pt."], "caution": "Some of these results are doubtful; see the notes after them.", "structure": {"cell": {"a": 4.675, "b": 4.843, "c": 19.598}, "sites": [["Ba", "2a", 0, 0, 0], ["Ba", "2b", 0.5, 0, 0.2191], ["Pd", "2a", 0, 0, 0.7916], ["Cu", "2b", 0.5, 0, 0.4319], ["Sn", "2a", 0, 0, 0.3623], ["Sn", "2a", 0, 0, 0.653], ["Sn", "2b", 0.5, 0, 0.567], ["Sn", "2b", 0.5, 0, 0.8618]], "relaxed_in": "r²SCAN", "starting_structure": "a calculated one from the Open Quantum Materials Database"}, "values": {"sites": {"Ba1": {"Vzz_1e21_V_per_m2": -2.87, "asymmetry": 0.83, "isotope": "137Ba", "quadrupole_coupling_size_MHz": 16.4, "highest_NQR_line_MHz": 9.08}, "Ba2": {"Vzz_1e21_V_per_m2": 3.65, "asymmetry": 0.68, "isotope": "137Ba", "quadrupole_coupling_size_MHz": 20.8, "highest_NQR_line_MHz": 11.2}, "Pd": {"Vzz_1e21_V_per_m2": -2.5, "asymmetry": 0.31, "isotope": "105Pd", "quadrupole_coupling_size_MHz": 39.9, "highest_NQR_line_MHz": 11.7}, "Cu": {"Vzz_1e21_V_per_m2": 1.4, "asymmetry": 0.08, "Vzz_axis": "along b", "isotope": "63Cu", "quadrupole_coupling_size_MHz": 7.43, "highest_NQR_line_MHz": 3.72}, "Sn1": {"Vzz_1e21_V_per_m2": -16.5, "asymmetry": 0.11}, "Sn2": {"Vzz_1e21_V_per_m2": 7.08, "asymmetry": 0.16}, "Sn3": {"Vzz_1e21_V_per_m2": 8.04, "asymmetry": 0.4}, "Sn4": {"Vzz_1e21_V_per_m2": -17.2, "asymmetry": 0.64}}}, "ground_state": {"method": "r²SCAN", "program": "our DFT code", "energy_above_hull_meV_per_atom": 10, "magnetic_order": "none"}, "notes_on_the_results": {"notes": ["At Cu, a coarser mesh of k-points changes the gradient by 13%.", "By Löwdin's projections, Cu's d orbitals hold 9.73 electrons, and dxy + dx²−y² − (dxz + dyz)/2 − dz² is +0.01, with z along the axis of Vzz. These counts move charge from anions to cations, so they compare only between sites with like neighbours, and to about 0.03 electron. A positive imbalance makes Vzz more positive, but uneven p orbitals, which aren't counted, often outweigh it.", "At Ba1, Ba2, Pd, Sn1, Sn2, Sn3 and Sn4, a coarser mesh of k-points may change the gradient by up to a quarter, or by 0.04 × 10²¹ V/m² where it is small.", "Where the asymmetry is near 1, Vzz's sign and axis say little."]}, "run_times": {"this_property": ["Our DFT code, r²SCAN single point with electric field gradients, 2 runs (8 atoms): 21 s (880 k-points) and 41 s (1,728 k-points) on 16 vCPUs (AMD EPYC).", "Our DFT code, r²SCAN single point (8 atoms, 432 k-points): 60 s on 4 vCPUs (AMD EPYC).", "Together these used 21 vCPU-minutes."]}}